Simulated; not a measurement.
{"formula": "Na2Ru(NO)(NO2)4(OH)·2H2O", "space_group": "C2/m", "property": "Bader charges", "method": {"name": "r²SCAN, with Bader's analysis of the density", "program": "our DFT code", "known_error": "In our tests on over 100 crystals, our DFT code's and VASP's mean charges of an element differed by 0.01 e in the median, and by about 0.3 e at most, in perchlorates, where our DFT code's match a calculation with all the electrons."}, "notes": ["Sites are numbered by element in the order of the structure's list, and are given only where an element's atoms differ by 0.05 e or more.", "A Bader charge is not an oxidation state: in a salt it's usually smaller, and in an alloy it also counts how the atoms share the space.", "Our own script averages the atoms' charges, and gives any maximum of the density on a bond between two like atoms of a non-metal or metalloid to those atoms.", "The remaining notes are on the crystal's structure and ground state.", "The gap in r²SCAN is typically 20 to 30% too narrow, by our tests."], "structure": {"cell": {"a": 12.622, "b": 14.349, "c": 7.517, "beta": 121.33}, "sites": [["Na", "4e", 0.25, 0.25, 0], ["Na", "4g", 0, 0.1086, 0], ["Ru", "4i", 0.2654, 0, 0.5031], ["N", "4i", 0.4245, 0, 0.689], ["N", "8j", 0.2142, 0.3946, 0.6706], ["N", "8j", 0.2306, 0.1029, 0.6655], ["H", "4i", 0.0418, 0, 0.3621], ["H", "8j", 0.0163, 0.2093, 0.686], ["H", "8j", 0.0428, 0.2794, 0.2364], ["O", "4i", 0.0881, 0, 0.2919], ["O", "4i", 0.4723, 0, 0.1859], ["O", "8j", 0.0173, 0.2294, 0.8094], ["O", "8j", 0.1268, 0.1077, 0.6418], ["O", "8j", 0.1326, 0.3359, 0.5796], ["O", "8j", 0.1859, 0.3432, 0.2135], ["O", "8j", 0.2164, 0.1087, 0.1374]], "relaxed_in": "r²SCAN", "starting_structure": "a measured one from the Crystallography Open Database"}, "values": {"mean_charges_e": {"Na": 0.9, "Ru": 1.57, "N": 0.41, "H": 0.61, "O": -0.7}, "charges_of_unlike_sites_e": {"N1": 0.22, "N2": 0.45, "N3": 0.45, "O1": -1.16, "O2": -0.36, "O3": -1.22, "O4": -0.54, "O5": -0.54, "O6": -0.57, "O7": -0.59}, "mean_basin_volumes_Å3": {"Na": 8.6, "Ru": 11.8, "N": 8.7, "H": 2.4, "O": 16.8}}, "ground_state": {"method": "r²SCAN", "program": "our DFT code", "energy_above_hull_meV_per_atom": 85, "magnetic_order": "none"}, "run_times": {"this_property": ["Our DFT code, r²SCAN single point with Bader charges (50 atoms, 75 k-points): 25 s on 16 vCPUs (AMD EPYC)."]}}